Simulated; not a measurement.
{"formula": "NaZnPO4", "space_group": "P2_1/c", "property": "point defect", "of": {"defect": "C on O's site", "site": ["O", "4e", 0.4164, 0.1745, 0.0701]}, "method": {"name": "r²SCAN supercell at one k-point, searched from several starting structures in PBEsol, corrected for its size, and set against HSE06's band edges", "program": "VASP 6.6.1, with our DFT code for the band edges and the permittivity, and pydefect 0.10.1 for the correction", "known_error": "Twenty-four acceptors' levels were 0.26 eV from measured ones on average, and mostly too deep; formation energies were 0.5 eV off for Schottky and Frenkel pairs, nearly all in halides, and a like calculation of neutral oxygen vacancies was 0.8 eV off."}, "notes": ["The remaining notes are on the crystal's structure and ground state.", "The gap in r²SCAN is typically 20 to 30% too narrow, by our tests."], "caution": "Some of these results are doubtful; see the notes after them.", "values": {"stable_charges": null, "transition_levels": null, "formation_energy_with_fermi_level_at_valence_band_top_eV": null, "formation_energy_with_fermi_level_in_mid_gap_eV": null}, "structure": {"cell": {"a": 5.201, "b": 9.957, "c": 8.991, "beta": 124.95}, "sites": [["Na", "4e", 0.2007, 0.1164, 0.4841], ["Zn", "4e", 0.3019, 0.6699, 0.5068], ["P", "4e", 0.4202, 0.0983, 0.2195], ["O", "4e", 0.1126, 0.1265, 0.202], ["O", "4e", 0.3055, 0.6441, 0.087], ["O", "4e", 0.4164, 0.1745, 0.0701], ["O", "4e", 0.4724, 0.553, 0.714]], "relaxed_in": "r²SCAN", "starting_structure": "a calculated one from the Materials Project"}, "ground_state": {"method": "r²SCAN", "program": "our DFT code", "energy_above_hull_meV_per_atom": 0, "magnetic_order": "none"}, "notes_on_the_results": {"notes": ["Charges from +4 to −2 were calculated, in a supercell of 112 atoms whose images lie 12.4 Å apart. There, at one mean-value k-point, away from Γ, VASP relaxed 28 defect structures with PBEsol, and then, with r²SCAN, the best at each charge that the defect held. A relaxation stops, often at its first step in the second functional, once it is predicted to gain under 4 meV more in the first or 8 meV in the second, and that gain is counted. One that runs out of steps may have up to 50 meV left. The size correction (after Kumagai and Oba) uses a static permittivity of 4.7 to 5.8 by axis. Of three sites it is on the one that is lowest at a charge of −2, by 0.78 and 1.30 eV in PBEsol. Its other charges were started only there, and on another site its levels may differ. Of the four sites that O has, only three were calculated.", "The band edges are HSE06's, by our DFT code, 5.9 eV apart. Aligned by the mean electrostatic potential, HSE06's valence-band top lies 0.89 eV below r²SCAN's, and its conduction-band bottom 0.39 eV above r²SCAN's, whose gap is 4.58 eV with the supercell's settings. Unless it is said below, a deep level stays put while those edges move, so its depth changes by that edge's shift.", "The defect's levels aren't settled, since at a charge of +2 a run didn't finish or didn't settle.", "The study goes on without counting those runs of the defect, so none of the numbers below is settled. As the Fermi level rises through the gap, the defect's charge goes from +4 to +2, then 0, then −1, then −2. (+4/+2) lies 0.83 eV above the valence-band top and 5.04 eV below the conduction-band bottom. It takes more than one electron at once (negative U), and there the charge +3 lies 0.32 eV higher. (+2/0) lies 1.90 eV above the valence-band top and 3.97 eV below the conduction-band bottom. It takes more than one electron at once (negative U), and there the charge +1 lies 0.53 eV higher. (0/−1) lies 3.86 eV above the valence-band top and 2.01 eV below the conduction-band bottom. (−1/−2) lies 4.67 eV above the valence-band top and 1.20 eV below the conduction-band bottom.", "At a charge of −2, it has 1 P at 1.73 Å, 3 Zn at 1.95 to 2.05 Å and 1 Na at 2.53 Å, where O had 1 P at 1.53 Å, 1 Zn at 1.95 Å and 1 Na at 2.28 Å, and lies 0.5 Å off the site, and 2 Zn atoms have moved 1.1 Å towards the defect's site. At a charge of −1, with one unpaired electron and 73% of the atoms' spin on one C, it has 1 P at 1.73 Å, 2 Zn at 1.95 to 2.03 Å and 1 Na at 2.52 Å, where O had 1 P at 1.53 Å, 1 Zn at 1.95 Å and 1 Na at 2.28 Å, and lies 0.4 Å off the site, and one Zn atom has moved 1.1 Å towards the defect's site. At a charge of 0, with two unpaired electrons and 75% of the atoms' spin on one C, it has 1 P at 1.71 Å, 1 Zn at 1.93 Å and 1 Na at 2.57 Å, where O had 1 P at 1.53 Å, 1 Zn at 1.95 Å and 1 Na at 2.28 Å. At a charge of +2, it has 1 O at 1.24 Å and 1 Zn at 2.04 Å, where O had 1 P at 1.53 Å, 1 Zn at 1.95 Å and 1 Na at 2.28 Å (of which 1 Na is now 3.18 Å away and 1 P is now 1.89 Å away), and lies 0.7 Å off the site, and one P atom has moved 1.2 Å off its site. At a charge of +4, it has 2 O at 1.23 to 1.33 Å, where O had 1 P at 1.53 Å, 1 Zn at 1.95 Å and 1 Na at 2.28 Å (of which 1 Na is now 3.35 Å away, 1 Zn is now 2.78 Å away and 1 P is now 1.84 Å away), and lies 1.3 Å off the site, and one O atom has moved 3.0 Å towards the defect's site.", "Formation energy, not settled: 4.13 eV with the Fermi level in mid-gap (−1.31 eV at the valence-band top and 0.93 eV at the conduction-band bottom), under the conditions of growth that favour the defect most, with chemical potentials, counted from the elements at 0 K, of 0.00 eV for C and −3.42 eV for O, in equilibrium with elemental C, solid Na₄Zn(PO₄)₂ from OQMD and solid Zn₃P₂ from the Materials Project. Where the energy is below zero, the defect would form until it had moved the Fermi level.", "At a charge of −1 the defect can capture a hole from the valence-band top, which frees 3.86 eV. Its luminescence isn't settled, since its levels aren't, so these numbers are only for information. The atoms then move, by 10.0 amu^½ Å in mass-weighted distance, and give 2.21 eV to phonons, so the emission peaks at 1.65 eV. Of that relaxation, 0.37 eV is the correction for the cell's size, mostly for the ions' polarisation beyond it. The motion and its forces are only those within the cell. By the forces that set off that motion, the phonons' mean energy is 35 meV, and so the Huang–Rhys factor is 64. That makes the band 0.65 eV wide at half its height in the cold, and 0.85 eV at 300 K. The two states' parabolas cross 0.31 eV up, which is the classical barrier to capture without light. Any error in HSE06's gap passes into these energies.", "At a charge of +2 at least one starting structure didn't settle, or rearranged the whole cell, and is left out.", "No charge more positive than +4 was calculated, though it may reach one, so a level may be missing, and the formation energy too high. Each charge's spin was chosen at a k-point that splits degenerate levels, and in PBEsol unless another came close there, so a higher one may be the true one. Only the nearest neighbours are listed, so longer bonds may be left out.", "Another form of this crystal is 1 meV per atom lower, so this one may be unstable to a distortion that this supercell can't hold."]}, "run_times": {"this_property": ["Our DFT code, r²SCAN single point (28 atoms, 24 k-points): 13 s on 4 vCPUs (AMD EPYC).", "Our DFT code, HSE06 single point with band energies (28 atoms, 12 k-points, bands at 2 k-points): 97 s on 16 vCPUs (AMD EPYC).", "Our DFT code, r²SCAN single point with band energies (28 atoms, 72 k-points, bands at 4 k-points): 10 s on 16 vCPUs (AMD EPYC).", "Our DFT code, r²SCAN DFPT Γ-point phonons, permittivity and Born charges with their ground state (28 atoms, 24 k-points, further k-points of its own for the field's response): 45 s on 16 vCPUs (AMD EPYC).", "pydefect, finite-size charge corrections, 31 runs: 2 to 4 s each on 4 vCPUs (AMD EPYC), summing to 74 s.", "Its runs, timed or not, include those on the perfect crystal, and any on an element, but not those behind its hull of competing phases."]}}